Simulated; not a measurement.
{"series": "Core levels of the products of the adsorption of BCl3 on bare Al₂O₃", "what_changes": "its form and face", "about": "These values are gathered from the members' own records, and the series may have further members that aren't given here. A pair of members is compared in the methods that have both. The methods disagree on it if two put it in opposite orders, each by more than any stated margin, and it's otherwise too close to tell if one is within that margin. Signs are counted likewise. A percentage is null where the mean size is within the margin. Agreement between methods doesn't show that they're right.", "quantities": [{"quantity": "B 1s binding energy from the clean face's vacuum level, in eV", "methods_and_checks": ["Plane-wave PAW DFT in VASP 6.6.1, as the difference of total energies with and without a core hole, corrected on a surface for the hole's periodic images. Each functional takes the same structure, which r²SCAN+rVV10 in our DFT code relaxed, mostly from a learned potential's proposal. Each element's binding energies are tied to one measured line, so the functionals' agreement on their size shows little, and it's their changes between members that test them. The runs have a frozen core, and on our test molecules r²SCAN's 2p shifts of Al, Si, P and S were on average 6 to 7% larger than all-electron PySCF's, by up to 0.6 eV, and some metals' were off by as large a share or more. A small shift whose initial- and final-state parts nearly cancel can be off by a larger one. A member with unlike atoms of an element gives the sort that its note names. Unless the quantity names an element, that atom can be of another element from one member to the next, as the one that binds comes first. Outside metals each face has its own zero, its vacuum level, so a change of binding energy between faces includes that of their potentials, and spectra wouldn't show it as it stands. Members can differ in their site and coverage, and their own records have the known errors."], "members": [{"member": "bare α-Al₂O₃(0001)", "note": "1s of B in BCl2, bonded to 2 Cl, and to 2 O of the surface; its sort is unchecked against measurements", "r²SCAN": 198.65, "HSE06": 198.6, "PBEsol": 198.64}, {"member": "bare amorphous Al₂O₃", "note": "1s of B in BCl2, bonded to 2 Cl, and to 2 O of the surface; its sort is unchecked against measurements", "r²SCAN": 199.26, "HSE06": 199.21, "PBEsol": 199.23}], "agreement": {"margin": 0.1, "all methods": {"on_each_member's_sign": {"agree": 2, "disagree": 0}, "on_each_pair's_order": {"agree": 1, "disagree": 0}}, "HSE06 against r²SCAN": {"on_each_member's_sign": {"agree": 2, "disagree": 0}, "on_each_pair's_order": {"agree": 1, "disagree": 0}, "mean_difference": -0.05, "mean_absolute_difference_as_percent_of_the_mean_size": 0.0, "mean_absolute_difference_in_changes_between_members_as_percent_of_their_mean_size": 0.0}, "PBEsol against r²SCAN": {"on_each_member's_sign": {"agree": 2, "disagree": 0}, "on_each_pair's_order": {"agree": 1, "disagree": 0}, "mean_difference": -0.02, "mean_absolute_difference_as_percent_of_the_mean_size": 0.0, "mean_absolute_difference_in_changes_between_members_as_percent_of_their_mean_size": 3.3}}}, {"quantity": "shift from free BCl3's B bonded to 3 Cl, in eV", "methods_and_checks": ["Plane-wave PAW DFT in VASP 6.6.1, as the difference of total energies with and without a core hole, corrected on a surface for the hole's periodic images. Each functional takes the same structure, which r²SCAN+rVV10 in our DFT code relaxed, mostly from a learned potential's proposal. Each element's binding energies are tied to one measured line, so the functionals' agreement on their size shows little, and it's their changes between members that test them. The runs have a frozen core, and on our test molecules r²SCAN's 2p shifts of Al, Si, P and S were on average 6 to 7% larger than all-electron PySCF's, by up to 0.6 eV, and some metals' were off by as large a share or more. A small shift whose initial- and final-state parts nearly cancel can be off by a larger one. A member with unlike atoms of an element gives the sort that its note names. Unless the quantity names an element, that atom can be of another element from one member to the next, as the one that binds comes first. Outside metals each face has its own zero, its vacuum level, so a change of binding energy between faces includes that of their potentials, and spectra wouldn't show it as it stands. Members can differ in their site and coverage, and their own records have the known errors."], "members": [{"member": "bare α-Al₂O₃(0001)", "note": "1s of B in BCl2, bonded to 2 Cl, and to 2 O of the surface; counted from free BCl3's B bonded to 3 Cl; its sort is unchecked against measurements", "r²SCAN": -1.33, "HSE06": -1.38, "PBEsol": -1.34}, {"member": "bare amorphous Al₂O₃", "note": "1s of B in BCl2, bonded to 2 Cl, and to 2 O of the surface; counted from free BCl3's B bonded to 3 Cl; its sort is unchecked against measurements", "r²SCAN": -0.72, "HSE06": -0.77, "PBEsol": -0.75}], "agreement": {"margin": 0.1, "all methods": {"on_each_member's_sign": {"agree": 2, "disagree": 0}, "on_each_pair's_order": {"agree": 1, "disagree": 0}}, "HSE06 against r²SCAN": {"on_each_member's_sign": {"agree": 2, "disagree": 0}, "on_each_pair's_order": {"agree": 1, "disagree": 0}, "mean_difference": -0.05, "mean_absolute_difference_as_percent_of_the_mean_size": 4.9, "mean_absolute_difference_in_changes_between_members_as_percent_of_their_mean_size": 0.0}, "PBEsol against r²SCAN": {"on_each_member's_sign": {"agree": 2, "disagree": 0}, "on_each_pair's_order": {"agree": 1, "disagree": 0}, "mean_difference": -0.02, "mean_absolute_difference_as_percent_of_the_mean_size": 2.0, "mean_absolute_difference_in_changes_between_members_as_percent_of_their_mean_size": 3.3}}}, {"quantity": "Cl 2p3/2 binding energy from the clean face's vacuum level, in eV", "methods_and_checks": ["Plane-wave PAW DFT in VASP 6.6.1, as the difference of total energies with and without a core hole, corrected on a surface for the hole's periodic images. Each functional takes the same structure, which r²SCAN+rVV10 in our DFT code relaxed, mostly from a learned potential's proposal. Each element's binding energies are tied to one measured line, so the functionals' agreement on their size shows little, and it's their changes between members that test them. The runs have a frozen core, and on our test molecules r²SCAN's 2p shifts of Al, Si, P and S were on average 6 to 7% larger than all-electron PySCF's, by up to 0.6 eV, and some metals' were off by as large a share or more. A small shift whose initial- and final-state parts nearly cancel can be off by a larger one. A member with unlike atoms of an element gives the sort that its note names. Unless the quantity names an element, that atom can be of another element from one member to the next, as the one that binds comes first. Outside metals each face has its own zero, its vacuum level, so a change of binding energy between faces includes that of their potentials, and spectra wouldn't show it as it stands. Members can differ in their site and coverage, and their own records have the known errors."], "members": [{"member": "bare α-Al₂O₃(0001)", "note": "2p3/2 of Cl in BCl2, bonded to B, and to Al of the surface; its sort is unchecked against measurements", "r²SCAN": 204.91, "HSE06": 204.89, "PBEsol": 204.92}, {"member": "bare amorphous Al₂O₃", "note": "2p3/2 of Cl, bonded to Al of the surface; its sort is unchecked against measurements", "r²SCAN": 204.3, "HSE06": 204.28, "PBEsol": 204.33}], "agreement": {"margin": 0.1, "all methods": {"on_each_member's_sign": {"agree": 2, "disagree": 0}, "on_each_pair's_order": {"agree": 1, "disagree": 0}}, "HSE06 against r²SCAN": {"on_each_member's_sign": {"agree": 2, "disagree": 0}, "on_each_pair's_order": {"agree": 1, "disagree": 0}, "mean_difference": -0.02, "mean_absolute_difference_as_percent_of_the_mean_size": 0.0, "mean_absolute_difference_in_changes_between_members_as_percent_of_their_mean_size": 0.0}, "PBEsol against r²SCAN": {"on_each_member's_sign": {"agree": 2, "disagree": 0}, "on_each_pair's_order": {"agree": 1, "disagree": 0}, "mean_difference": 0.02, "mean_absolute_difference_as_percent_of_the_mean_size": 0.0, "mean_absolute_difference_in_changes_between_members_as_percent_of_their_mean_size": 3.3}}}, {"quantity": "shift from free BCl3's Cl bonded to B, in eV", "methods_and_checks": ["Plane-wave PAW DFT in VASP 6.6.1, as the difference of total energies with and without a core hole, corrected on a surface for the hole's periodic images. Each functional takes the same structure, which r²SCAN+rVV10 in our DFT code relaxed, mostly from a learned potential's proposal. Each element's binding energies are tied to one measured line, so the functionals' agreement on their size shows little, and it's their changes between members that test them. The runs have a frozen core, and on our test molecules r²SCAN's 2p shifts of Al, Si, P and S were on average 6 to 7% larger than all-electron PySCF's, by up to 0.6 eV, and some metals' were off by as large a share or more. A small shift whose initial- and final-state parts nearly cancel can be off by a larger one. A member with unlike atoms of an element gives the sort that its note names. Unless the quantity names an element, that atom can be of another element from one member to the next, as the one that binds comes first. Outside metals each face has its own zero, its vacuum level, so a change of binding energy between faces includes that of their potentials, and spectra wouldn't show it as it stands. Members can differ in their site and coverage, and their own records have the known errors."], "members": [{"member": "bare α-Al₂O₃(0001)", "note": "2p3/2 of Cl in BCl2, bonded to B, and to Al of the surface; counted from free BCl3's Cl bonded to B; its sort is unchecked against measurements", "r²SCAN": -1.96, "HSE06": -2.0, "PBEsol": -1.95}, {"member": "bare amorphous Al₂O₃", "note": "2p3/2 of Cl, bonded to Al of the surface; counted from free BCl3's Cl bonded to B; its sort is unchecked against measurements", "r²SCAN": -2.58, "HSE06": -2.61, "PBEsol": -2.53}], "agreement": {"margin": 0.1, "all methods": {"on_each_member's_sign": {"agree": 2, "disagree": 0}, "on_each_pair's_order": {"agree": 1, "disagree": 0}}, "HSE06 against r²SCAN": {"on_each_member's_sign": {"agree": 2, "disagree": 0}, "on_each_pair's_order": {"agree": 1, "disagree": 0}, "mean_difference": -0.035, "mean_absolute_difference_as_percent_of_the_mean_size": 1.5, "mean_absolute_difference_in_changes_between_members_as_percent_of_their_mean_size": 1.6}, "PBEsol against r²SCAN": {"on_each_member's_sign": {"agree": 2, "disagree": 0}, "on_each_pair's_order": {"agree": 1, "disagree": 0}, "mean_difference": 0.03, "mean_absolute_difference_as_percent_of_the_mean_size": 1.3, "mean_absolute_difference_in_changes_between_members_as_percent_of_their_mean_size": 6.5}}}, {"quantity": "shift from the substrate's own line, of a surface atom that the species has changed, in eV", "methods_and_checks": ["Plane-wave PAW DFT in VASP 6.6.1, as the difference of total energies with and without a core hole, corrected on a surface for the hole's periodic images. Each functional takes the same structure, which r²SCAN+rVV10 in our DFT code relaxed, mostly from a learned potential's proposal. Each element's binding energies are tied to one measured line, so the functionals' agreement on their size shows little, and it's their changes between members that test them. The runs have a frozen core, and on our test molecules r²SCAN's 2p shifts of Al, Si, P and S were on average 6 to 7% larger than all-electron PySCF's, by up to 0.6 eV, and some metals' were off by as large a share or more. A small shift whose initial- and final-state parts nearly cancel can be off by a larger one. A member with unlike atoms of an element gives the sort that its note names. Unless the quantity names an element, that atom can be of another element from one member to the next, as the one that binds comes first. Outside metals each face has its own zero, its vacuum level, so a change of binding energy between faces includes that of their potentials, and spectra wouldn't show it as it stands. Members can differ in their site and coverage, and their own records have the known errors."], "members": [{"member": "bare α-Al₂O₃(0001)", "note": "1s of surface O bonded to 2 Al, and to B of the species; its sort is unchecked against measurements", "r²SCAN": 1.48, "HSE06": 1.49, "PBEsol": 1.4}, {"member": "bare amorphous Al₂O₃", "note": "1s of surface O bonded to 2 Al, and to B of the species; its sort is unchecked against measurements", "r²SCAN": 1.22, "HSE06": 1.27, "PBEsol": 1.22}], "agreement": {"margin": 0.1, "all methods": {"on_each_member's_sign": {"agree": 2, "disagree": 0}, "on_each_pair's_order": {"agree": 1, "disagree": 0}}, "HSE06 against r²SCAN": {"on_each_member's_sign": {"agree": 2, "disagree": 0}, "on_each_pair's_order": {"agree": 1, "disagree": 0}, "mean_difference": 0.03, "mean_absolute_difference_as_percent_of_the_mean_size": 2.2, "mean_absolute_difference_in_changes_between_members_as_percent_of_their_mean_size": 15.4}, "PBEsol against r²SCAN": {"on_each_member's_sign": {"agree": 2, "disagree": 0}, "on_each_pair's_order": {"agree": 1, "disagree": 0}, "mean_difference": -0.04, "mean_absolute_difference_as_percent_of_the_mean_size": 3.0, "mean_absolute_difference_in_changes_between_members_as_percent_of_their_mean_size": 30.8}}}]}